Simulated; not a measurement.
{"formula": "LiCaSb", "space_group": "Pnma", "property": "relaxed structure and formation energy", "method": {"name": "r²SCAN", "program": "dft", "known_error": "On compounds other than oxides and halides in our tests, it missed measured formation enthalpies by 0.06 eV per atom and volumes by 1.6% on average. Its competing phases and elements may have used one too. Put on one zero, their energies agreed within 0.13 meV per atom in nine of ten, but about one magnetic run in fifty ended in another state."}, "notes": ["A learned potential took the relaxation's first steps, and DFT finished it. No distortion of lower symmetry was looked for, except any that an order of spins or orbitals brings, so the crystal may be unstable against one.", "The values with spin–orbit coupling rest on a further run, with no atom moved. All the others leave it out.", "The hull is built from a list of measured and predicted phases of these elements, in the same method. Most of those were relaxed by a learned potential and then loosely by DFT, which in a few left the potential's cell as it was.", "The formation energy is relative to bcc Li, fcc Ca and rhombohedral Sb.", "With spin–orbit coupling a gap in r²SCAN is usually too narrow, so it needn't be nearer the real one than the gap without."], "caution": "Some of these results are doubtful; see the notes after them.", "structure": {"cell": {"a": 7.657, "b": 4.626, "c": 8.321}, "sites": [["Li", "4c", 0.1507, 0.25, 0.0721], ["Ca", "4c", 0.0106, 0.25, 0.7023], ["Sb", "4c", 0.2685, 0.25, 0.4002]], "relaxed_in": "r²SCAN", "before_relaxation": {"source": "a calculated one from the Materials Project", "space_group": "Pnma", "cell": {"a": 7.658, "b": 4.652, "c": 8.3}, "sites": [["Li", "4c", 0.1563, 0.25, 0.0737], ["Ca", "4c", 0.0089, 0.25, 0.705], ["Sb", "4c", 0.2693, 0.25, 0.4019]]}}, "values": {"formation_energy_eV_per_atom": -1.113, "energy_above_hull_meV_per_atom": 0, "cohesive_energy_eV_per_atom": 3.18, "band_gap_eV": 1.01, "gap_is_direct": true, "least_direct_gap_eV": 1.01, "density_g_per_cm3": 3.8, "volume_Å3_per_atom": 24.56, "magnetic_order": "none", "formation_energy_with_spin_orbit_eV_per_atom": -1.112, "band_gap_with_spin_orbit_eV": 0.87, "least_direct_gap_with_spin_orbit_eV": 0.87, "dimensions_of_bonding": 3, "is_polar": false, "nearest_neighbours_Å": {"Li–Sb": 2.79, "Ca–Sb": 3.2}, "neighbours": {"Li": "4 Sb (2 at 2.79, 1 at 2.88 and 1 at 2.94 Å), 6 Ca at 3.23 to 3.64 Å and 2 Li at 3.48 Å", "Ca": "5 Sb (1 at 3.20, 2 at 3.26 and 2 at 3.31 Å) and 6 Li at 3.23 to 3.64 Å [1 more Sb at 3.79 Å]", "Sb": "4 Li (2 at 2.79, 1 at 2.88 and 1 at 2.94 Å) and 5 Ca (1 at 3.20, 2 at 3.26 and 2 at 3.31 Å) [1 more Ca at 3.79 Å]"}, "shortest_distances_of_other_pairs_Å": {"Ca–Ca": 3.91}, "lowest_mixture_of_other_formulas": [{"formula": "Li4CaSb2", "space_group": "R-3m", "share_of_atoms": 0.583, "formation_energy_eV_per_atom": -0.892, "structure_is_from": "Alexandria"}, {"formula": "Ca3Sb2", "space_group": "Pnma", "share_of_atoms": 0.417, "formation_energy_eV_per_atom": -1.219, "structure_is_by_analogy": true}], "energy_above_that_mixture_meV_per_atom": -85}, "notes_on_the_results": {"notes": ["Another structure of this formula, one built by analogy with a form of LiBaSb, in space group P6_3/mmc, lies 28 meV per atom above the crystal.", "The relaxed crystal is itself among the listed phases, one from the Materials Project, and the Materials Project or the COD lists a sample in its space group.", "No moments survive from a start with parallel spins.", "The band gap is direct, at Γ.", "Without spin–orbit coupling, a narrow gap in r²SCAN of a compound of Sb, Te, Hg or Tl can be too wide as well as too narrow."]}, "run_times": {"relaxation_and_ground_state": ["r²SCAN single point, 3 runs (12 atoms): from 6 s (24 k-points) to 16 s (144 k-points) on 4 vCPUs, summing to 34 s.", "r²SCAN relaxation (12 atoms, 60 k-points, 5 steps): 10 s on 4 vCPUs (AMD EPYC 9R45).", "r²SCAN single point with band energies, 2 runs (12 atoms, 45 k-points): 7 s (bands at 9 k-points) and 19 s (bands at 69 k-points) on 4 vCPUs.", "r²SCAN+SOC single point with band energies, 2 runs (12 atoms, 24 k-points): 18 s (with a search for the band edges over many further k-points) and 20 s (bands at 12 k-points) on 4 vCPUs (AMD EPYC).", "Together these used 7.2 vCPU-minutes."]}}